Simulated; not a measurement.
{"series": "Binding of C₂H₄NO₂⁻, to give Zn(II) with n × glycinate, at a net charge of +2 − n", "what_changes": "the number of ligands, n", "about": "These values are gathered from the members' own records, and the series may have further members that aren't given here. A pair of members is compared in the methods that have both. The methods disagree on it if two put it in opposite orders, each by more than any stated margin, and it's otherwise too close to tell if one is within that margin. Signs are counted likewise. A percentage is null where the mean size is within the margin. Agreement between methods doesn't show that they're right.", "quantities": [{"quantity": "log₁₀ K of binding, with 12 outer waters", "methods_and_checks": ["Single points in def2-TZVPD and SMD water, with any CCSD(T) in a local approximation (DLPNO) and near its basis limit, on B3LYP-D4's structures and vibrations of the lowest forms that a learned potential proposed, at 25 °C. Any CCSD(T) has ωB97M-V's outer waters. All methods share their arrangements, which scatter by about 6 kJ/mol a solute, so small differences between members may be chance. Against 553 binding constants that were measured, or follow from measured constants, ωB97M-V's values with 12 outer waters were 2.5 powers of ten off on average (50% of their mean size), with a mean error of +1.8. The other methods' average misses were: PBE0-D3(BJ) 3.3, r²SCAN-D4 2.9, CCSD(T) 2.5 (on 131). Between like-charged cases that differ only in the ion or the ligand, the 2741 changes were off by 67% of their measured mean size, and 92% of the 1754 of a power of ten or more had the right sign. Within one oxidation state, the 2708 changes were off by 67% of their measured mean size, and 92% of the 1736 of a power of ten or more had the right sign. The check of ωB97M-V, whose marks were 2 powers of ten, 50% and 85%, was missed."], "members": [{"member": "n = 1", "note": "[Zn(H₂O)₆]²⁺ + C₂H₄NO₂⁻ ⇌ [Zn(C₂H₄NO₂)(H₂O)₄]⁺ + 2 H₂O.", "ωB97M-V": 7.5, "PBE0-D3(BJ)": 8.6, "r²SCAN-D4": 7.3, "CCSD(T)": 8.6}, {"member": "n = 2", "note": "[Zn(C₂H₄NO₂)(H₂O)₄]⁺ + C₂H₄NO₂⁻ ⇌ [Zn(C₂H₄NO₂)₂(H₂O)₂] + 2 H₂O.", "ωB97M-V": 4.3, "PBE0-D3(BJ)": 4.8, "r²SCAN-D4": 3.0, "CCSD(T)": 4.9}, {"member": "n = 3", "note": "[Zn(C₂H₄NO₂)₂(H₂O)₂] + C₂H₄NO₂⁻ ⇌ [Zn(C₂H₄NO₂)₃]⁻ + 2 H₂O.", "ωB97M-V": 4.4, "PBE0-D3(BJ)": 4.8, "r²SCAN-D4": 3.1}], "agreement": {"margin": 0.5, "all methods": {"on_each_member's_sign": {"agree": 3, "disagree": 0}, "on_each_pair's_order": {"agree": 2, "disagree": 0, "too_close_to_tell": 1}}, "PBE0-D3(BJ) against ωB97M-V": {"on_each_member's_sign": {"agree": 3, "disagree": 0}, "on_each_pair's_order": {"agree": 2, "disagree": 0, "too_close_to_tell": 1}, "mean_difference": 0.667, "mean_absolute_difference_as_percent_of_the_mean_size": 12.3, "mean_absolute_difference_in_changes_between_members_as_percent_of_their_mean_size": 21.9}, "r²SCAN-D4 against ωB97M-V": {"on_each_member's_sign": {"agree": 3, "disagree": 0}, "on_each_pair's_order": {"agree": 2, "disagree": 0, "too_close_to_tell": 1}, "mean_difference": -0.933, "mean_absolute_difference_as_percent_of_the_mean_size": 17.3, "mean_absolute_difference_in_changes_between_members_as_percent_of_their_mean_size": 34.4}, "CCSD(T) against ωB97M-V": {"on_each_member's_sign": {"agree": 2, "disagree": 0}, "on_each_pair's_order": {"agree": 1, "disagree": 0}, "mean_difference": 0.85, "mean_absolute_difference_as_percent_of_the_mean_size": 14.4, "mean_absolute_difference_in_changes_between_members_as_percent_of_their_mean_size": 15.6}}}, {"quantity": "log₁₀ K of binding, with no outer waters", "methods_and_checks": ["Single points in def2-TZVPD and SMD water, with any CCSD(T) in a local approximation (DLPNO) and near its basis limit, on B3LYP-D4's structures and vibrations of the lowest forms that a learned potential proposed, at 25 °C. Each species' form was chosen by ωB97M-V, allowing for outer waters, and so needn't be its lowest without them, or in another method. Against 553 binding constants that were measured, or follow from measured constants, ωB97M-V's values with no outer waters were 9.3 powers of ten off on average (185% of their mean size), with a mean error of +9.3. The other methods' average misses were: PBE0-D3(BJ) 10.0, r²SCAN-D4 10.1, LC-ωPBE-D3(BJ) 10.4, CCSD(T) 9.1 (on 188). Between like-charged cases that differ only in the ion or the ligand, the 2741 changes were off by 121% of their measured mean size, and 93% of the 1754 of a power of ten or more had the right sign. Within one oxidation state, the 2708 changes were off by 120% of their measured mean size, and 93% of the 1736 of a power of ten or more had the right sign. The check of ωB97M-V, whose marks were 2 powers of ten, 50% and 85%, was missed."], "members": [{"member": "n = 1", "note": "[Zn(H₂O)₆]²⁺ + C₂H₄NO₂⁻ ⇌ [Zn(C₂H₄NO₂)(H₂O)₄]⁺ + 2 H₂O.", "ωB97M-V": 12.6, "PBE0-D3(BJ)": 13.3, "r²SCAN-D4": 12.6, "LC-ωPBE-D3(BJ)": 14.0, "CCSD(T)": 13.8}, {"member": "n = 2", "note": "[Zn(C₂H₄NO₂)(H₂O)₄]⁺ + C₂H₄NO₂⁻ ⇌ [Zn(C₂H₄NO₂)₂(H₂O)₂] + 2 H₂O.", "ωB97M-V": 11.0, "PBE0-D3(BJ)": 11.5, "r²SCAN-D4": 11.0, "LC-ωPBE-D3(BJ)": 12.4, "CCSD(T)": 11.7}, {"member": "n = 3", "note": "[Zn(C₂H₄NO₂)₂(H₂O)₂] + C₂H₄NO₂⁻ ⇌ [Zn(C₂H₄NO₂)₃]⁻ + 2 H₂O.", "ωB97M-V": 8.5, "PBE0-D3(BJ)": 8.8, "r²SCAN-D4": 8.3, "LC-ωPBE-D3(BJ)": 9.7}], "agreement": {"margin": 0.5, "all methods": {"on_each_member's_sign": {"agree": 3, "disagree": 0}, "on_each_pair's_order": {"agree": 3, "disagree": 0}}, "PBE0-D3(BJ) against ωB97M-V": {"on_each_member's_sign": {"agree": 3, "disagree": 0}, "on_each_pair's_order": {"agree": 3, "disagree": 0}, "mean_difference": 0.5, "mean_absolute_difference_as_percent_of_the_mean_size": 4.7, "mean_absolute_difference_in_changes_between_members_as_percent_of_their_mean_size": 9.8}, "r²SCAN-D4 against ωB97M-V": {"on_each_member's_sign": {"agree": 3, "disagree": 0}, "on_each_pair's_order": {"agree": 3, "disagree": 0}, "mean_difference": -0.0667, "mean_absolute_difference_as_percent_of_the_mean_size": 0.6, "mean_absolute_difference_in_changes_between_members_as_percent_of_their_mean_size": 4.9}, "LC-ωPBE-D3(BJ) against ωB97M-V": {"on_each_member's_sign": {"agree": 3, "disagree": 0}, "on_each_pair's_order": {"agree": 3, "disagree": 0}, "mean_difference": 1.33, "mean_absolute_difference_as_percent_of_the_mean_size": 12.5, "mean_absolute_difference_in_changes_between_members_as_percent_of_their_mean_size": 4.9}, "CCSD(T) against ωB97M-V": {"on_each_member's_sign": {"agree": 2, "disagree": 0}, "on_each_pair's_order": {"agree": 1, "disagree": 0}, "mean_difference": 0.95, "mean_absolute_difference_as_percent_of_the_mean_size": 8.1, "mean_absolute_difference_in_changes_between_members_as_percent_of_their_mean_size": 31.3}}}, {"quantity": "the product's shortest bond from the centre to that ligand, in Å", "methods_and_checks": ["B3LYP-D4 in C-PCM water, with no outer waters. Each species' form was chosen by ωB97M-V, allowing for outer waters, and so needn't be its lowest without them, or in another method."], "members": [{"member": "n = 1", "note": "In [Zn(C₂H₄NO₂)(H₂O)₄]⁺.", "B3LYP-D4": 2.072}, {"member": "n = 2", "note": "In [Zn(C₂H₄NO₂)₂(H₂O)₂].", "B3LYP-D4": 2.112}, {"member": "n = 3", "note": "In [Zn(C₂H₄NO₂)₃]⁻.", "B3LYP-D4": 2.149}]}]}